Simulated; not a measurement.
{"formula": "LiMo6Cl13", "space_group": "P-1", "property": "band gap", "method": {"name": "HSE06, without phonons or spin–orbit coupling, but for the values that name the coupling", "program": "dft", "known_error": "We have no test on such crystals, and in our tests on other compounds of early transition metals HSE06 was usually wider than the measured gap, mostly an edge of absorption, by 0.4 to 1.0 eV."}, "notes": ["Coordinates of k are in the reciprocal axes of the conventional cell.", "The remaining notes are on the crystal's structure and ground state.", "A U works against bonds between atoms of Mo or W, and favours moments in their place. There are such bonds in this crystal, whose energy above the hull may therefore be much too high, unless the competing phases have them too."], "caution": "The crystal's structure or ground state is in some doubt; see the notes after the results.", "values": {"band_gap_eV": 3.63, "gap_type": "indirect, but nearly direct", "valence_top_at": "zone-boundary point k = (0, 0.5, −0.5)", "conduction_bottom_at": "Γ", "least_direct_gap_eV": 3.65, "least_direct_gap_at": "Γ", "band_gap_with_spin_orbit_eV": 3.62}, "structure": {"cell": {"a": 9.209, "b": 9.178, "c": 14.057, "alpha": 98.14, "beta": 108.66, "gamma": 102.86}, "sites": [["Li", "2i", 0.0842, 0.328, 0.262], ["Mo", "2i", 0.317, 0.0363, 0.4184], ["Mo", "2i", 0.3355, 0.4164, 0.0409], ["Mo", "2i", 0.3642, 0.5751, 0.9053], ["Mo", "2i", 0.3946, 0.7938, 0.4675], ["Mo", "2i", 0.4389, 0.0297, 0.6118], ["Mo", "2i", 0.4461, 0.3217, 0.9025], ["Cl", "2i", 0.0766, 0.0855, 0.3106], ["Cl", "2i", 0.121, 0.3088, 0.0989], ["Cl", "2i", 0.1598, 0.3195, 0.8548], ["Cl", "2i", 0.1646, 0.8652, 0.4996], ["Cl", "2i", 0.188, 0.6709, 0.7763], ["Cl", "2i", 0.2648, 0.6645, 0.0412], ["Cl", "2i", 0.2558, 0.5198, 0.4184], ["Cl", "2i", 0.2817, 0.8089, 0.2836], ["Cl", "2i", 0.3624, 0.2563, 0.5577], ["Cl", "2i", 0.3652, 0.0735, 0.7697], ["Cl", "2i", 0.4196, 0.175, 0.0356], ["Cl", "2i", 0.4861, 0.2049, 0.3455], ["Cl", "2i", 0.4778, 0.4822, 0.7776]], "relaxed_in": "r²SCAN+U (U = 2.7 eV on Mo)", "starting_structure": "a calculated one from the Materials Project"}, "ground_state": {"method": "r²SCAN+U", "program": "dft", "energy_above_hull_meV_per_atom": 289, "band_gap_eV": 3.15, "magnetic_order": "none"}, "notes_on_the_results": {"notes": ["The gap with spin–orbit coupling is HSE06's, less the 0.01 eV that the coupling takes from the gap in r²SCAN on this structure.", "The remaining notes are on the crystal's structure and ground state.", "The crystal's relaxation moved far from the starting structure.", "The lowest calculated mixture of competing phases rests on the fitted energy of Mo, with which that metal's compounds are usually off by 0.1 eV for each of its atoms, and seldom by over 0.3. Alloys and other metal-rich compounds of Mo are left out in r²SCAN+U, and one of them might lower the mixture."]}, "run_times": {"this_property": ["HSE06 single point with band energies (40 atoms, 6 k-points, bands at 7 k-points): 60 s on 32 vCPUs (AMD EPYC).", "r²SCAN single point, 2 runs (40 atoms): 9 s (12 k-points) and 22 s (48 k-points) on 16 vCPUs (AMD EPYC).", "r²SCAN single point with band energies, 2 runs (40 atoms, 12 k-points): 31 s (bands at 30 k-points) and 73 s (bands at 83 k-points) on 16 vCPUs (AMD EPYC).", "r²SCAN+SOC single point with band energies (40 atoms, 12 k-points, with a search for the band edges over many further k-points): 49 s on 16 vCPUs (AMD EPYC).", "Together these used 81 vCPU-minutes.", "Of these, the runs added for a hybrid functional (methods run: HSE06) used 32 vCPU-minutes.", "Of these, the runs added for a study of the band edges with spin–orbit coupling (methods run: r²SCAN, r²SCAN+SOC) used 49 vCPU-minutes.", "A calculation may also rest on runs that weren't added for it."]}}